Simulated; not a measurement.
{"formula": "LaRh2In", "space_group": "P4/mmm", "property": "plasma frequency and Fermi velocity", "method": {"name": "r²SCAN", "program": "The DFT code and BoltzTraP2 26.3.1", "known_error": "In our tests on 28 metals, its plasma frequencies missed the measured ones by 13% in the median and were mostly too high, most of all in the magnets Fe and FeSn, at 1.7 and 2.6 times the measured."}, "notes": ["BoltzTraP2 interpolated the bands from 245 irreducible k-points. The sums over the Fermi surface are at 300 K, without spin–orbit coupling. The plasma frequency is Drude's, unscreened. All electrons are taken to have one mean free path λ, which isn't calculated. Correlations that make electrons heavier are left out."], "values": {"plasma_frequency_eV": 3.01, "rms_fermi_velocity_1e5_m_per_s": 5.53, "resistivity_times_mean_free_path_1e-16_ohm_m2": 31.9, "lowest_plasma_frequency_eV": 2.97, "highest_plasma_frequency_eV": 3.03, "resistivity_times_mean_free_path_along_best_axis_1e-16_ohm_m2": 31.3, "resistivity_times_mean_free_path_along_worst_axis_1e-16_ohm_m2": 32.1}, "structure": {"cell": {"a": 4.617, "c": 3.642}, "sites": [["La", "1a", 0, 0, 0], ["Rh", "2e", 0, 0.5, 0.5], ["In", "1c", 0.5, 0.5, 0]], "relaxed_in": "r²SCAN", "starting_structure": "a calculated one from the Alexandria database"}, "ground_state": {"method": "r²SCAN", "program": "dft", "energy_above_hull_meV_per_atom": 88, "magnetic_order": "none"}, "notes_on_the_results": {"notes": ["The plasma frequency is 3.03 eV in the ab plane and 2.97 along c, with a root mean square of 3.01. On their own k-mesh, these sums have 0.22 states per eV and atom at the Fermi level.", "The resistivity times λ is 32.1 × 10⁻¹⁶ Ω m² in the ab plane and 31.3 along c, with a harmonic mean of 31.9."]}, "run_times": {"this_property": ["r²SCAN single point with band energies, 3 runs (4 atoms, 588 k-points): from 8 s (bands at 320 k-points) to 16 s (bands at 245 k-points) on 4 vCPUs, summing to 33 s.", "BoltzTraP2, band interpolation and Boltzmann transport, 2 runs (4 atoms, 4 bands): 6 s (100 irreducible k-points) and 7 s (245 irreducible k-points) on 4 vCPUs (AMD EPYC).", "Together these used 3.1 vCPU-minutes."]}}